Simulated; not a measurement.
{"formula": "CaF", "space_group": "P4/nmm", "property": "relaxed structure and formation energy", "method": {"name": "r²SCAN+rVV10", "program": "dft", "known_error": "On layered crystals in our tests, it missed measured formation enthalpies by 0.08 eV per atom and volumes by 1.9% on average; but in 131 F-rich crystals, r²SCAN+rVV10, mostly without a U, made every volume smaller than the measured one, by 6% on average. Its competing phases and elements may have used any of our builds. Put on one zero, their energies agreed within 0.13 meV per atom in nine of ten, but about one magnetic run in fifty ended in another state."}, "notes": ["A learned potential took the relaxation's first steps, and DFT finished it. No distortion of lower symmetry was looked for, except any that an order of spins or orbitals brings, so the crystal may be unstable against one.", "The hull is built from a list of measured and predicted phases of these elements, in the same method. Most of those were relaxed by a learned potential and then loosely by DFT, which in a few left the potential's cell as it was.", "The states at the Fermi level are averaged over about 0.1 eV.", "The formation energy is relative to fcc Ca and F₂ molecules.", "Our list of phases has no other structure of this formula, so none was compared."], "values": {"formation_energy_eV_per_atom": -3.172, "energy_above_hull_meV_per_atom": 45, "cohesive_energy_eV_per_atom": 4.72, "band_gap_eV": 0.0, "states_at_fermi_level_per_eV_per_atom": 0.27, "unenhanced_sommerfeld_coefficient_mJ_per_K2_per_mol_of_atoms": 0.63, "density_g_per_cm3": 2.3, "volume_Å3_per_atom": 21.36, "magnetic_order": "none", "dimensions_of_bonding": 2, "is_polar": false, "nearest_neighbours_Å": {"Ca–F": 2.32}, "neighbours": {"Ca": "4 F at 2.32 Å [CaF₄, all to one side, with angles of 72 and 113°]", "F": "4 Ca at 2.32 Å"}, "shortest_distances_of_other_pairs_Å": {"Ca–Ca": 3.76}, "lowest_mixture_of_other_formulas": [{"formula": "CaF2", "space_group": "Fm-3m", "share_of_atoms": 0.75, "formation_energy_eV_per_atom": -4.289, "structure_is_from": "the Materials Project"}, {"formula": "Ca", "share_of_atoms": 0.25}], "energy_above_that_mixture_meV_per_atom": 45}, "structure": {"origin_choice": 2, "cell": {"a": 3.872, "c": 5.697}, "sites": [["Ca", "2c", 0.25, 0.25, 0.2256], ["F", "2a", 0.75, 0.25, 0]], "relaxed_in": "r²SCAN+rVV10", "before_relaxation": {"source": "a calculated one from the Alexandria database", "space_group": "P4/nmm", "origin_choice": 2, "cell": {"a": 3.94, "c": 5.692}, "sites": [["Ca", "2c", 0.25, 0.25, 0.2275], ["F", "2a", 0.75, 0.25, 0]]}}, "notes_on_the_results": {"notes": ["Through its 4 F, Ca shares edges with 4 Ca, and corners with 4 Ca (Ca–F–Ca 113°).", "The strongest bonds, judged by their lengths, form layers, and the shortest contact between those is Ca–Ca at 4.16 Å.", "No moments survive from a start with parallel spins. The first, coarse run had moments, which died in the relaxation.", "Its electrons could fill whole bands, but these overlap the next by at least 1.48 eV."]}, "run_times": {"relaxation_and_ground_state": ["The learned potential PET-MAD, first guess at the structure, which DFT may not use (4 atoms): 15 s on 4 vCPUs (AMD EPYC).", "r²SCAN+rVV10 single point, 3 runs (4 atoms): from 5 s (216 k-points, light settings) to 6 s (216 k-points, spin-polarised, light settings) on 4 vCPUs (AMD EPYC), summing to 17 s.", "r²SCAN+rVV10 relaxation, 2 runs (4 atoms): 9 s (2,304 k-points, 4 steps) and 10 s (490 k-points, spin-polarised, 7 steps) on 16 vCPUs (AMD EPYC).", "r²SCAN+rVV10 single point with band energies (4 atoms, 490 k-points, bands at 224 k-points): 9 s on 4 vCPUs (AMD EPYC).", "Together these used 7.8 vCPU-minutes."]}}